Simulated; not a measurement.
{"formula": "CsNi2S3", "space_group": "P-3m1", "property": "refractive index and optical absorption", "method": {"name": "r²SCAN by independent particles, moved to HSE06's gap, without excitons, local fields, phonons or spin–orbit coupling", "program": "dft", "known_error": "In our tests on 54 crystals with direct gaps over 1.2 eV, it missed the refractive index measured below the gap by 3% on average, while Abbe numbers were about a quarter too high, and absorption near the edge was often only half the measured."}, "notes": ["The onsets share the error of HSE06's gap. In our tests on eight compounds of Cr, Fe, Co or Ni without moments, HSE06's gap was always wider than the measured one, by 0.5 to 2.3 eV, about as much as it lay above plain r²SCAN's."], "caution": "Some of these results are doubtful; see the notes after them.", "structure": {"cell": {"a": 6.648, "c": 7.209}, "sites": [["Cs", "2d", "1/3", "2/3", 0.4067], ["Ni", "1a", 0, 0, 0], ["Ni", "3e", 0.5, 0, 0], ["S", "6i", 0.1712, 0.8288, 0.8454]], "relaxed_in": "r²SCAN", "starting_structure": "a calculated one from the Alexandria database"}, "values": {"refractive_index_at_long_wavelengths": 2.93, "electronic_permittivity": 8.61, "refractive_index_at_589_nm": 3.28, "refractive_index_at_589_nm_by_polarisation": {"across c": 3.55, "along c": 2.68}, "birefringence_at_long_wavelengths": 0.843, "birefringence_at_589_nm": 0.865, "abbe_number": null, "onset_of_direct_absorption_at_1_per_μm_eV": 1.54, "onset_above_band_gap_eV": 0.18, "onset_of_direct_absorption_at_10_per_μm_eV": 1.59, "direct_absorption_at_589_nm_per_μm": 15, "efficiency_of_an_ideal_solar_cell_0.5_μm_thick_by_direct_absorption_percent": 27.0}, "ground_state": {"method": "r²SCAN", "program": "dft", "energy_above_hull_meV_per_atom": 17, "magnetic_order": "none"}, "notes_on_the_results": {"notes": ["Every transition is moved up by 0.73 eV, which makes the least direct gap 1.54 eV, as in HSE06. The band gap in HSE06 is 1.36 eV, and without phonons nothing is absorbed between the two.", "The transition across r²SCAN's least direct gap, at M, is weak: its Kane energy 2|p|²/m is 0.29 eV, as a mean over polarisations (0.44 across c and 0.00 along c). That is summed over the 2 transitions within about 0.03 eV of the lowest. The first transition at that point whose mean Kane energy is 1 eV or more lies 1.47 eV higher. But absorption is strong just above that gap, so the transition across the least direct gap doesn't describe the edge.", "Some polarisation reaches 1 per μm at 1.54 eV, and at 1.73 eV all of them do, a spread of 0.19 eV. By axis, it is first reached at 1.54 eV across c and 1.73 eV along c.", "Up to 9 eV, the mean ε₂, smoothed by 0.1 eV, has 6 peaks, of which the lowest in energy and the most prominent are 6.8 at 1.8 eV, 12 at 2.7 eV, 5.1 at 4.5 eV and 5.5 at 6.7 eV.", "Light of 589 nm lies above the direct gap, so the index there is the real part of a complex one, which we haven't tested and which can change fast with the wavelength. The mean index rises by 0.6542 from 656 to 486 nm, for an Abbe number of 3.5, which doesn't count, since the crystal absorbs at or near those wavelengths.", "Sunlight (AM1.5G) offers 34.3 mA/cm² above the band gap of 1.36 eV, of which a film 500 nm thick on a mirror, with no reflection at its front, absorbs 27.6 by direct transitions. With only the radiative loss of a perfect absorber with that gap, a film's efficiency would be 27.0%.", "Spin–orbit coupling, which is left out, narrows the band gap by 0.06 eV, and may move the onsets by as much.", "The remaining notes are on the crystal's structure and ground state.", "At its size, the gap in r²SCAN is typically 20 to 40% too narrow, by our tests, and can be under half the real one."]}, "run_times": {"this_property": ["HSE06 single point with band energies (12 atoms, 4×4×4 k-mesh, bands at 4 k-points): 24 s on 16 vCPUs (AMD EPYC).", "r²SCAN single point with independent-particle optics (12 atoms, 135 k-points, 135 bands, k·p interpolation between the k-points): 90 s on 4 vCPUs (Intel Xeon).", "r²SCAN single point with independent-particle optics (12 atoms, 135 k-points, 1 k-point for the optics, 38 empty bands): 32 s on 4 vCPUs (Intel Xeon).", "Together these used 15 vCPU-minutes."]}}